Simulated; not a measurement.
{"formula": "Y2MnFeSi2", "space_group": "P-4m2", "property": "relaxed structure and formation energy", "method": {"name": "r²SCAN", "program": "dft", "known_error": "On magnetic metals in our tests, it missed measured formation enthalpies by 0.08 eV per atom and volumes by 2% on average. Its competing phases and elements may have used any of our builds. Put on one zero, their energies agreed within 0.13 meV per atom in nine of ten, but about one magnetic run in fifty ended in another state."}, "notes": ["A learned potential took the relaxation's first steps, and DFT finished it. No distortion of lower symmetry was looked for, except any that an order of spins or orbitals brings, so the crystal may be unstable against one.", "The hull is built from a list of measured and predicted phases of these elements, in the same method. Most of those were relaxed by a learned potential and then loosely by DFT, which in a few left the potential's cell as it was.", "In our tests the cohesive energies of 22 transition metals missed by 0.4 eV per atom on average, and a compound carries its elements' errors in proportion.", "The states at the Fermi level are averaged over about 0.1 eV.", "Our list of phases has no other structure of this formula, so none was compared.", "r²SCAN puts the magnetic metals Cr, Fe and Co too low in energy beside many of their compounds, so one that has been made can seem unstable, most of all where that element is among its competing phases. In our tests, the formation energies of CoSb, Co₂P, Zr₂Co, HfCo₂, FeGe, FeSi and Cr₃Si lay about 0.1 to 0.2 eV per atom above measured ones, but those of Pt's alloys with Cr or Fe (CrPt₃, FePt, FePt₃ and Fe₃Pt) lay about as far below.", "r²SCAN can give a metal moments that are too large, or that the real one lacks, and can choose the wrong order."], "caution": "Some of these results are doubtful; see the notes after them.", "values": {"formation_energy_eV_per_atom": -0.592, "energy_above_hull_meV_per_atom": 58, "cohesive_energy_eV_per_atom": 4.84, "band_gap_eV": 0.0, "states_at_fermi_level_per_eV_per_atom": 0.59, "unenhanced_sommerfeld_coefficient_mJ_per_K2_per_mol_of_atoms": 1.4, "density_g_per_cm3": 5.1, "volume_Å3_per_atom": 18.7, "magnetic_order": "antiferromagnetic", "kind_of_order_is_decided_in_this_method": false, "net_moment_μB_per_formula_unit": 0.0, "dimensions_of_bonding": 3, "is_polar": false, "nearest_neighbours_Å": {"Fe–Si": 2.5, "Mn–Si": 2.5, "Y–Si": 2.95}, "neighbours": {"Y": "5 Si (4 at 2.95 and 1 at 3.17 Å), 2 Mn at 3.09 Å, 2 Fe at 3.09 Å and 4 Y at 3.66 Å", "Mn": "4 Si at 2.50 Å, 4 Fe at 2.82 Å and 4 Y at 3.09 Å", "Fe": "4 Si at 2.50 Å, 4 Mn at 2.82 Å and 4 Y at 3.09 Å", "Si": "2 Mn at 2.50 Å, 2 Fe at 2.50 Å and 5 Y (4 at 2.95 and 1 at 3.17 Å)"}, "shortest_distances_of_other_pairs_Å": {"Mn–Mn": 3.99, "Fe–Fe": 3.99, "Si–Si": 3.99}, "lowest_mixture_of_other_formulas": [{"formula": "Y2MnSi2", "space_group": "C2/m", "share_of_atoms": 0.833, "formation_energy_eV_per_atom": -0.781, "structure_is_from": "Alexandria"}, {"formula": "Fe", "share_of_atoms": 0.167}], "energy_above_that_mixture_meV_per_atom": 58}, "structure": {"cell": {"a": 3.989, "c": 7.05}, "sites": [["Y", "2g", 0, 0.5, 0.3352], ["Mn", "1a", 0, 0, 0], ["Fe", "1b", 0.5, 0.5, 0], ["Si", "2g", 0, 0.5, 0.7854]], "relaxed_in": "r²SCAN", "before_relaxation": {"source": "a calculated one from the Open Quantum Materials Database", "space_group": "P-4m2", "cell": {"a": 3.949, "c": 6.889}, "sites": [["Y", "2g", 0, 0.5, 0.3252], ["Mn", "1a", 0, 0, 0], ["Fe", "1b", 0.5, 0.5, 0], ["Si", "2g", 0, 0.5, 0.804]]}}, "notes_on_the_results": {"notes": ["The formation energy is relative to hcp Y (ferromagnetic in r²SCAN, unlike the real metal; the moments lower that metal by about 40 meV per Y atom), antiferromagnetic δ-Mn (lower in r²SCAN than its usual form), ferromagnetic bcc Fe and diamond Si.", "The magnetic order is undecided, since the lowest states are too close to rank with confidence.", "In its magnetic order, a distortion strains the crystal by up to 0.9% and shifts atoms by up to 0.02 Å, which is averaged out in the structure that is given."]}, "run_times": {"relaxation_and_ground_state": ["The learned potential PET-OMat, first guess at the structure, which DFT may not use (6 atoms): 8 s on 4 vCPUs (AMD EPYC).", "r²SCAN single point, 21 runs (spin-polarised): from 10 s (6 atoms, 96 k-points) to 38 s (12 atoms, 196 k-points, light settings) on 4 vCPUs (AMD EPYC), summing to 7.5 min.", "r²SCAN single point, 15 runs (spin-polarised): from 11 s (12 atoms, 200 k-points, light settings) to 43 s (12 atoms, 432 k-points) on 16 vCPUs (AMD EPYC), summing to 5.3 min.", "r²SCAN relaxation (6 atoms, 384 k-points, spin-polarised, 13 steps): 2.3 min on 16 vCPUs (AMD EPYC).", "r²SCAN relaxation, 4 runs (spin-polarised): from 13 s (6 atoms, 294 k-points, 6 steps) to 28 s (12 atoms, 168 k-points, 5 steps) on 16 vCPUs, summing to 82 s.", "r²SCAN single point with band energies (12 atoms, 432 k-points, bands at 256 k-points, spin-polarised): 67 s on 16 vCPUs (AMD EPYC).", "Together these used 3.2 vCPU-hours."]}}